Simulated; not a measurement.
{"formula": "BaCa2Bi2", "space_group": "P-3m1", "property": "large polarons", "method": {"name": "r²SCAN+rVV10, by Fröhlich's model and Feynman's solution of it, from the band masses, the Born charges and the vibrations at Γ, with the response to a field in r²SCAN", "program": "dft", "known_error": "In our tests on six simple semiconductors and halides, the electrons' coupling lay within 20% of the value that follows from measurements in five (listed by Devreese, arXiv:cond-mat/0004497) and was half of it in CuCl (whose measured phonon we took from memory), and holes, edges of d or f bands and compounds of Pb, Bi or Po weren't tested."}, "notes": ["Spin–orbit coupling is left out. Where an edge is made of the levels of Bi, other than s levels, it can change that carrier's mass severalfold, and the other values change with the mass.", "Masses are in electron masses, at the polar phonons' energy from each band edge, and α is the Fröhlich coupling. The model leaves out short-range forces, which can trap a carrier whatever its α.", "The remaining notes are on the crystal's structure and ground state.", "Without spin–orbit coupling, the gap in r²SCAN+rVV10 of a compound of Pb, Bi or Po can be far wider than the real one, as it is in PbTe and Bi₂Te₃.", "With spin–orbit coupling a gap in r²SCAN+rVV10 is usually too narrow, so it needn't be nearer the real one than the gap without."], "caution": "Some of these results are doubtful; see the notes after them.", "structure": {"cell": {"a": 5.243, "c": 8.428}, "sites": [["Ba", "1a", 0, 0, 0], ["Ca", "2d", "1/3", "2/3", 0.3631], ["Bi", "2d", "1/3", "2/3", 0.7525]], "relaxed_in": "r²SCAN+rVV10", "starting_structure": "a calculated one from the Open Quantum Materials Database"}, "values": {"electron_frohlich_coupling": 1.16, "electron_polaron_binding_meV": 19, "electron_polaron_mass_m_e": 0.66, "hole_frohlich_coupling": 1.33, "hole_polaron_binding_meV": 22, "hole_polaron_mass_m_e": 0.74, "mean_longitudinal_polar_phonon_meV": 16}, "ground_state": {"method": "r²SCAN+rVV10", "program": "dft", "energy_above_hull_meV_per_atom": 0, "magnetic_order": "none"}, "notes_on_the_results": {"notes": ["ε∞ is 7.83 and ε₀ is 13.2, and 1/ε∞ − 1/ε₀, as a mean over directions, is 0.0519. The longitudinal polar modes that screen most lie between 10 and 22 meV.", "Electrons, at M: the conductivity mass is 0.52, and α uses ⟨√m⟩² = 0.58. Summed over the polar modes, α is 1.16, and with a mean phonon of 16 meV the length √(ħ/2mω) is 20.1 Å. The polaron is bound by 19.1 meV, and its mass is 0.66. With the band's anisotropy, the coupling adds to the polaron's mass, to first order, as α = 1.34 would in a round band. By direction and band, the masses run from about 0.29 to 1.5 or more, so one mass stands for them only roughly.", "Holes, at Γ: the conductivity mass is 0.50, and α uses ⟨√m⟩² = 0.75. Summed over the polar modes, α is 1.33, and with a mean phonon of 16 meV the length √(ħ/2mω) is 17.8 Å. The polaron is bound by 21.7 meV, and its mass is 0.74. With the band's anisotropy, the coupling adds to the polaron's mass, to first order, as α = 2.13 would in a round band. By direction and band, the masses run from about 0.15 to 2.4 or more, so one mass stands for them only roughly.", "Each band within 0.12 eV of an edge is calculated out to 0.4 Å⁻¹ from it, and interpolated smoothly between the calculated directions. The conductivity mass is from the carriers' mean squared speed in those bands, by Boltzmann's weights. Their kT is set to two fifths of the phonons' energy, so that a parabolic band's current would be carried at that energy.", "For the coupling and the range of masses, a band is taken as a parabola in each direction, which understates α and the polaron's mass where it flattens further out. Where it doesn't reach the phonons' energy, the parabola is fitted where it comes nearest to that, and is rough. In the coupling, a split-off band counts by its Boltzmann factor at 300 K, or is left out if it's over 0.04 eV away and flat in some direction. A polaron's mass is the conductivity mass times the factor that Feynman's whole solution gives for the ellipsoid that best fits its band.", "With so narrow a calculated gap, ε∞ and a light band's mass can be far off, and the polarons' values with them."]}, "run_times": {"this_property": ["r²SCAN+rVV10 finite-difference Γ-point phonons with their ground state (5 atoms, 100 k-points): 18 s on 16 vCPUs (AMD EPYC).", "r²SCAN DFPT permittivity and Born charges with their ground state (5 atoms, 100 k-points, 245-point k-mesh for the density and further k-points of its own for the field's response): 84 s on 4 vCPUs (AMD EPYC).", "r²SCAN+rVV10 single point with band energies, 3 runs (5 atoms, 75 k-points): from 8 s (bands at 10 k-points) to 14 s (bands at 98 k-points) on 4 vCPUs (AMD EPYC), summing to 34 s.", "Together these used 13 vCPU-minutes."]}}